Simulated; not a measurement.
{"material": "AlN with Ca on 16.7% of the cation sites and Hf on 16.7% of the cation sites, as a (0001) film at +3% biaxial strain", "wanted": "its permittivity, stiffness and piezoelectric constants", "series": ["AlN with 8 X on cation sites and 8 Hf on cation sites, in a cell of 48 formula units, as a film at +3% strain: the element X changes", "AlN with 8 Ca on cation sites and 8 X on cation sites, in a cell of 48 formula units, as a film at +3% strain: the element X changes", "AlN with n Ca on cation sites and n Hf on cation sites, in a cell of 48 formula units, as a film at +3% strain: the number n changes", "AlN with 8 Ca on cation sites and 8 Hf on cation sites, in a cell of 48 formula units, as a film: the strain changes"], "method": "Plane-wave PAW DFT in our DFT code, at 0 K, in a neutral periodic cell of 48 formula units, Al32Ca8Hf8N48, with a smooth cutoff centred at 570 eV (510 in HSE06). Structures were searched with the learned potential PET-MAD, and relaxed on the forces of r²SCAN+rVV10. The cations are in one fixed quasi-random arrangement. The film is a bulk cell with no surfaces, whose plane is held at this strain from the same composition's stress-free wurtzite phase (positive is tensile). Its height is free. Values in r²SCAN, PBEsol and LDA are each relaxed again in that functional, on its own lattice. Gaps are between the last filled and the first empty level on four k-points that include Γ, after a search for lower electronic states, and HSE06's are on the r²SCAN+rVV10 structures. Optical permittivities and Born charges are by perturbation theory, on k-points that our DFT code refines. The ions' harmonic response, the stiffness and the Berry phases are by finite differences on the k-point (¼, ¼, ¼).", "definitions": "Permittivities are relative and at fixed strain, stiffnesses are at fixed field, and piezoelectric constants are the proper ones. All are those of one domain, with no part from moving walls, hopping defects or a change of phase. Axis 3 is c, from a cation to the anion that it bonds along c, and the tensors are averaged about it. d33f = e33/C33 and e31f = e31 − e33·C13/C33 are a clamped film's, kt² = e33²/(e33² + ε₀·ε33·C33), and the sound speed is the longitudinal one at open circuit. Stiffnesses are the slopes of the stress in the strained state, and C13 is that of σ3. The effective polar frequency is that at which one vibration with all the Born charges' strength would give the ions' part of the permittivity. The shifts are means along axis 3, for a field or a strain along it, and linearity is tested only there. Coordinations are Hoppe's effective ones.", "known_errors": ["Mean errors of r²SCAN+rVV10 against measurements at room temperature, with marks that were set beforehand: undoped wurtzites' stiffness, 5% on 15 values (mark 10%); undoped wurtzites' piezoelectric constants, 17% on 6 values (mark 20%); undoped wurtzites' static permittivity, 8% on 5 values (mark 15%); AlScN's stiffness, 5% on 14 values (mark 10%) and 8% on 6 changes with doping (mark 50%); AlScN's piezoelectric constants e, 10% on 11 values (mark 20%) and 22% on 2 changes with doping (mark 50%); AlScN's piezoelectric constants d, 13% on 7 values (mark 30%); d33 in wurtzite alloys other than AlScN, 57% on 4 values (mark 30%), which misses; their gain in d33, 37% on 6 changes with doping (mark 50%); AlN alloys' coupling, 36% on 7 values (mark 30%) and 65% on 2 changes with doping (mark 50%), which misses; AlN alloys' sound speed, 6% on 5 values (mark 7%) and 20% on 3 changes with doping (mark 50%); AlN alloys' static permittivity, 19% on 8 values (mark 20%); wurtzites' optical permittivity, 12% on 11 values (mark 10%) and 37% on 5 changes with doping (mark 50%), which misses.", "For AlN and its alloys alone, the sizes were off by these amounts: static permittivity −35 to +15% (9 values); constants e −13 to +24% (14 values); constants d −22 to +28% (9 values); coupling −4 to +94% (7 values); stiffness −16 to +14% (19 values); optical permittivity −6 to −3% (3 values).", "Most alloys' measured values are films' or resonators', and laboratories differ by up to about half, so that error may not all be the method's. Strained films, GaN's piezoelectric constants and hosts other than AlN, GaN and ZnO weren't checked against measurements.", "Against denser k-meshes, in three alloys, the semilocal permittivities, stiffnesses and e33 moved by 0.2% at most, and the shears' e by under 2%.", "In 8 polar cells VASP, along our DFT code's patterns of shifts, differed on average by 12.6% in the ions' part of ε33, 1.2% in e33 and 0.3% in C33.", "In 12 nitride alloys, the standard deviation between two or three quasi-random arrangements was 0 to 8% in e33, 1 to 12% in d33f and 0 to 5% in ε33."], "phases": {"wurtzite": {"static_permittivity_33": {"r²SCAN+rVV10": 13.46, "r²SCAN": 13.5, "PBEsol": 14.66, "LDA": 14.44}, "static_permittivity_11": {"r²SCAN+rVV10": 10.26, "r²SCAN": 10.33, "PBEsol": 10.84, "LDA": 10.59}, "optical_permittivity_33": {"r²SCAN+rVV10": 5.2, "r²SCAN": 5.16, "PBEsol": 5.77, "LDA": 5.71}, "optical_permittivity_11": {"r²SCAN+rVV10": 5.0, "r²SCAN": 4.97, "PBEsol": 5.48, "LDA": 5.43}, "e33_C_per_m2": {"r²SCAN+rVV10": 2.53, "r²SCAN": 2.41, "PBEsol": 2.76, "LDA": 2.95}, "e31_C_per_m2": {"r²SCAN+rVV10": -0.47, "r²SCAN": -0.43, "PBEsol": -0.51, "LDA": -0.56}, "e15_C_per_m2": {"r²SCAN+rVV10": -0.11, "r²SCAN": -0.09, "PBEsol": -0.13, "LDA": -0.14}, "d33f_pm_per_V": {"r²SCAN+rVV10": 14.79, "r²SCAN": 13.88, "PBEsol": 18.5, "LDA": 19.35}, "e31f_C_per_m2": {"r²SCAN+rVV10": -2.06, "r²SCAN": -1.89, "PBEsol": -2.49, "LDA": -2.78}, "thickness_coupling_kt2_percent": {"r²SCAN+rVV10": 23.9, "r²SCAN": 21.8, "PBEsol": 28.2, "LDA": 30.8}, "C33_GPa": {"r²SCAN+rVV10": 171, "r²SCAN": 173, "PBEsol": 149, "LDA": 152}, "C11_GPa": {"r²SCAN+rVV10": 246, "r²SCAN": 243, "PBEsol": 235, "LDA": 249}, "C12_GPa": {"r²SCAN+rVV10": 111, "r²SCAN": 107, "PBEsol": 111, "LDA": 120}, "C13_GPa": {"r²SCAN+rVV10": 108, "r²SCAN": 105, "PBEsol": 107, "LDA": 115}, "C44_GPa": {"r²SCAN+rVV10": 99, "r²SCAN": 99, "PBEsol": 94, "LDA": 99}, "sound_speed_along_c_km_per_s": {"r²SCAN+rVV10": 7.02, "r²SCAN": 6.99, "PBEsol": 6.73, "LDA": 6.84}, "gap_eV": {"r²SCAN+rVV10": 2.04, "r²SCAN": 2.08, "PBEsol": 1.65, "LDA": 1.57, "HSE06": 2.83}, "lattice_constants_A": {"r²SCAN+rVV10": [3.397, 4.97], "r²SCAN": [3.402, 4.99], "PBEsol": [3.402, 4.948], "LDA": [3.376, 4.891]}, "what_explains_them_in_r²SCAN+rVV10": {"c_over_a": 1.463, "mean_u": 0.4043, "least_and_most_buckling_of_a_column_A": [0.1, 0.65], "volume_per_cation_site_A3": 24.83, "density_g_per_cm3": 4.575, "by_element": {"Al": {"coordination": 3.8, "bond_A": 1.931, "bader_charge_e": 2.48, "born_charge_11_33_e": [2.65, 2.79], "shift_against_N_pm_per_MV_per_cm": 0.34, "shift_against_N_pm_per_percent_of_strain": 1.18}, "Ca": {"coordination": 4.3, "bond_A": 2.316, "bader_charge_e": 1.44, "born_charge_11_33_e": [2.12, 2.26], "shift_against_N_pm_per_MV_per_cm": 0.43, "shift_against_N_pm_per_percent_of_strain": 1.98}, "Hf": {"coordination": 4.0, "bond_A": 2.069, "bader_charge_e": 2.32, "born_charge_11_33_e": [3.49, 4.05], "shift_against_N_pm_per_MV_per_cm": 0.49, "shift_against_N_pm_per_percent_of_strain": 2.21}, "N": {"coordination": 3.5, "bond_A": 1.968, "bader_charge_e": -2.28, "born_charge_11_33_e": [-2.7, -2.91]}}, "mean_stress_in_the_plane_GPa": 7.7, "effective_polar_frequency_11_33_per_cm": [529, 452], "ions'_part_of_the_permittivity_33": {"linear": 8.25, "between fields of ±1 MV/cm": 8.26}, "with_the_ions_clamped": {"e33_C_per_m2": -0.33, "C33_GPa": 344}, "ions'_part_of_e33_C_per_m2": {"linear": 2.87, "between strains of ±0.5%": 2.87}}}}, "changes": {"from": "AlN with Ca on 16.7% of the cation sites and Hf on 16.7% of the cation sites, as a (0001) film at 0% biaxial strain", "the wurtzite phase's static permittivity along c": {"r²SCAN+rVV10": 0.93, "r²SCAN": 0.64, "PBEsol": 1.4, "LDA": 1.56, "methods_agree_on_the_sign": "yes"}, "the wurtzite phase's e33, in C/m²": {"r²SCAN+rVV10": 0.79, "r²SCAN": 0.8, "PBEsol": 0.91, "LDA": 0.95, "methods_agree_on_the_sign": "yes"}, "the wurtzite phase's d33 with its plane clamped, in pm/V": {"r²SCAN+rVV10": 7.02, "r²SCAN": 6.7, "PBEsol": 9.46, "LDA": 9.93, "methods_agree_on_the_sign": "yes"}, "the wurtzite phase's thickness coupling kt², in %": {"r²SCAN+rVV10": 13.0, "r²SCAN": 12.6, "PBEsol": 15.7, "LDA": 16.6, "methods_agree_on_the_sign": "yes"}, "the wurtzite phase's C33, in GPa": {"r²SCAN+rVV10": -53, "r²SCAN": -51, "PBEsol": -56, "LDA": -60, "methods_agree_on_the_sign": "yes"}}, "r²SCAN+rVV10_structure_of_the_wurtzite_phase": {"cell_A": [[10.191, 0.0, 0.0], [0.0, 11.767, 0.0], [0.0, 0.0, 9.941]], "fractional_positions": {"Al": "0.9973 0.0114 0.0012; 0.1659 0.2400 0.0047; 0.0005 0.1569 0.2523; 0.9935 0.0076 0.5050; 0.1510 0.2581 0.5042; 0.9953 0.1728 0.7518; 0.1588 0.4128 0.7477; 0.9843 0.6725 0.2615; 0.1579 0.9316 0.2566; 0.9898 0.4964 0.5170; 0.9891 0.6708 0.7438; 0.1569 0.9195 0.7536; 0.3272 0.1649 0.2632; 0.5086 0.4071 0.2634; 0.5106 0.2484 0.5026; 0.3385 0.4966 0.0166; 0.5068 0.7386 0.0011; 0.5141 0.9230 0.2645; 0.5245 0.7526 0.5051; 0.5105 0.8997 0.7496; 0.8351 0.2441 0.9960; 0.6720 0.1575 0.2612; 0.6756 0.9971 0.5064; 0.8338 0.2437 0.5065; 0.6736 0.1665 0.7445; 0.8294 0.4108 0.7498; 0.6573 0.4928 0.0003; 0.8353 0.9241 0.2640; 0.6789 0.5007 0.5083; 0.8282 0.7555 0.5115; 0.6760 0.6632 0.7535; 0.8426 0.9313 0.7472", "Ca": "0.1594 0.4067 0.2318; 0.3419 0.9932 0.9875; 0.3407 0.9973 0.4912; 0.3265 0.1609 0.7270; 0.5062 0.4179 0.7371; 0.3376 0.6813 0.7483; 0.6677 0.0039 0.9873; 0.8241 0.7670 0.9787", "Hf": "0.9943 0.4989 0.9770; 0.1563 0.7555 0.0053; 0.1519 0.7551 0.4941; 0.5006 0.2548 0.0031; 0.3407 0.6720 0.2385; 0.3255 0.4919 0.4903; 0.8315 0.4085 0.2455; 0.6761 0.6666 0.2425", "N": "0.9951 0.0010 0.1980; 0.1622 0.2174 0.1934; 0.9937 0.1679 0.4445; 0.1412 0.4202 0.4584; 0.0058 0.0129 0.6929; 0.1334 0.2644 0.6923; 0.0007 0.1747 0.9459; 0.1747 0.4142 0.9650; 0.9732 0.5229 0.1846; 0.1499 0.7540 0.2177; 0.9807 0.6577 0.4552; 0.1342 0.9183 0.4416; 0.9935 0.4999 0.7168; 0.1332 0.7622 0.6958; 0.0077 0.6637 0.9324; 0.1409 0.9172 0.9481; 0.3381 0.9965 0.2370; 0.5064 0.2458 0.2157; 0.3273 0.2035 0.4522; 0.5196 0.4160 0.4573; 0.3338 0.9566 0.7207; 0.5245 0.2353 0.6853; 0.3291 0.1863 0.9558; 0.4939 0.4252 0.9710; 0.3587 0.4993 0.2198; 0.5113 0.7606 0.1993; 0.3414 0.6755 0.4539; 0.5356 0.9020 0.4486; 0.3042 0.4934 0.6875; 0.5369 0.7471 0.6867; 0.3334 0.6611 0.9994; 0.5134 0.8779 0.9342; 0.6728 0.0013 0.2211; 0.8361 0.2368 0.1925; 0.6752 0.1649 0.4497; 0.8350 0.4127 0.4526; 0.6741 0.0015 0.7000; 0.8347 0.2512 0.6965; 0.6749 0.1907 0.9346; 0.8187 0.4089 0.9507; 0.6604 0.4882 0.1979; 0.8392 0.7634 0.2174; 0.6760 0.6608 0.4474; 0.8384 0.9180 0.4591; 0.7001 0.5120 0.6921; 0.8329 0.7541 0.7060; 0.6480 0.6439 0.9515; 0.8585 0.9428 0.9280"}}, "run_times": ["one phase's search with PET-MAD, and its r²SCAN+rVV10 relaxations in our DFT code, 2 runs (96 atoms): 187 to 205 s each on 8 vCPUs (AMD EPYC).", "one phase's r²SCAN+rVV10 relaxations in our DFT code as a clamped film, with starts and steps from PET-MAD (96 atoms): 190 s on 8 vCPUs (Intel Xeon).", "r²SCAN+rVV10 relaxations and responses to fields and strains, for 1 phase, in our DFT code (96 atoms): 1,246 s on 16 vCPUs (Intel Xeon).", "the phases relaxed again in r²SCAN, in our DFT code, with steps from PET-MAD (96 atoms): 105 s on 8 vCPUs (Intel Xeon).", "r²SCAN relaxations and responses to fields and strains, for 1 phase, in our DFT code (96 atoms): 517 s on 16 vCPUs (Intel Xeon).", "the phases relaxed again in PBEsol, in our DFT code, with steps from PET-MAD (96 atoms): 121 s on 8 vCPUs (Intel Xeon).", "PBEsol relaxations and responses to fields and strains, for 1 phase, in our DFT code (96 atoms): 632 s on 16 vCPUs (Intel Xeon).", "the phases relaxed again in LDA, in our DFT code, with steps from PET-MAD (96 atoms): 106 s on 8 vCPUs (Intel Xeon).", "LDA relaxations and responses to fields and strains, for 1 phase, in our DFT code (96 atoms): 512 s on 16 vCPUs (AMD EPYC).", "HSE06 single points in our DFT code, with a search for lower electronic states (96 atoms): 12 s on one H100."]}